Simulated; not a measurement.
{"fragment": "NiF2", "formula": "NiF2", "face": "δ-Ni₂Si(100)", "about": "Part of a network of reactions for the thermal atomic layer deposition of Ni2Si on itself. The slab was cut from the crystal at rev-vdW-DF2's lattice (a = 5.016, b = 3.715, c = 7.040 Å), and is 6.9 Å thick, with its lowest 44% of atoms held and Ni outermost. In rev-vdW-DF2 it had the lowest surface energy, by only 1 to 3%, of 57 endings of 9 low-index faces that aren't polar, each in its smallest cell, at chemical potentials midway between those of the film's equilibria with its two neighbouring solids. In rev-vdW-DF2's tests of this slab with Cl, CO and an adatom, a finer k-mesh than the energies' moved an energy of adsorption by up to 0.007 eV (0.5%), a wider cell (where the site was the same) by 0.009 eV (0.7%), and more held layers by 0.07 eV (5.0%), where the percentages are of those energies' mean size. The film is taken to be this form of the crystal, though it may grow in another, or be amorphous.", "method": "Plane-wave PAW DFT. rev-vdW-DF2 made the structures and vibrations, from starts that learned potentials proposed, and r²SCAN+rVV10, optB88-vdW and RPBE are single points on those structures. optB88-vdW is close kin to rev-vdW-DF2, so their agreement shows little, and RPBE has no dispersion, so it binds large fragments too weakly. A star marks what is adsorbed. Each fragment is alone in its cell on a clean face, where a film that grows is crowded and rough. Energies are electronic, with no zero-point energy unless they say so. The slab is Ni48Si24, with its lowest 32 atoms held, in a cell of 1.05 nm² by 22.5 Å, with a dipole correction. Its k-mesh is 2×2 shifted for structures and 3×3 for energies, which are extrapolated from a Gaussian smearing of 0.2 eV. Each energy had a search for lower electronic states. rev-vdW-DF2's also tested for a magnet, and the other methods have spin only where it found one. Free molecules and solids were relaxed in rev-vdW-DF2 too, in cells and meshes of their own, and each method has one cutoff for them and the slab. Atoms count as bonded within 1.22 times the sum of their covalent radii plus 0.1 Å, and hollows of different stacking aren't told apart. Wavenumbers are with the slab held still, so by the reduced mass the stretch of a bond to one of its atoms is too low, by up to about half where that atom is much the lighter.", "search": "The learned potential PET-MAD relaxed 112 starts, which were made by docking it at random sites. It then tried 64 changes to the lowest. Another learned potential relaxed 144 more starts. DFT relaxed 7 of the proposed structures.", "known_errors": ["Against 9 binding energies of H, O and small molecules on Ru, Rh and Ir, derived from measurements, the mean absolute error was 0.33 eV (29% of the mean size) in rev-vdW-DF2, 0.49 (43%) in r²SCAN+rVV10, 0.33 (29%) in optB88-vdW and 0.29 (25%) in RPBE. In rev-vdW-DF2, all of them were too strong. RPBE's error is mostly that of NH₃ and two alkanes, which it binds too weakly or not at all. In rev-vdW-DF2, 7 differences between them of over 0.2 eV (0.61 on average) were 25% off, and 100% had the right sign. So rev-vdW-DF2 missed our pass mark (0.2 eV and 25%, with differences under 50% off and 85% right in sign). Trends between faces are barely tested. No measured case had a halogen, a precursor or a large ligand, or was on Mo or a compound.", "In all 26 whole reactions that were checked against tabulated enthalpies (of metal halides, carbonyls and RuO₄), all four methods put the way from the gaseous precursor to the film too far uphill, by a mean 1.6 to 1.9 eV a molecule (47% to 57% of the mean size). Their spread doesn't show this error, and how it's shared among the steps is unknown.", "A random 75 early fragments were searched again, about three times as hard and from another seed. In rev-vdW-DF2 that found a state over 0.1 eV lower (3% of a mean formation energy) in 6 of them, by at most 0.8 eV. The larger ones among them had had about 50 to 65 starts on PET-MAD, where later ones have 112."], "first_starts_that_became_something_else_on_PET-MAD": {"NiF* + F*": 45, "Ni* + 2 F*": 11}, "adsorption_energy_eV": {"reaction": "NiF2(g) → NiF2*", "unpaired_electrons_in_the_gas": 2, "rev-vdW-DF2": -2.93, "r²SCAN+rVV10": -2.82, "optB88-vdW": -2.86, "RPBE": -2.01, "range": "0.92 eV, 35% of their mean size (0.11 eV without RPBE)", "signs": "agree"}, "formation_energy_eV": {"reaction": "Ni(solid) + 2 HF(g) → NiF2* + H2(g)", "rev-vdW-DF2": -0.37, "r²SCAN+rVV10": -0.61, "optB88-vdW": -0.49, "RPBE": 0.03, "range": "0.64 eV, 171% of their mean size (0.24 eV without RPBE)", "signs": "too near zero to tell"}, "desorption": {"about": "Whole, by detailed balance with an ideal gas, assuming that every collision sticks with no barrier, on 15 sites a nm². It may react sooner. The adsorbate's atoms vibrate harmonically on a rigid slab, with imaginary modes and those under 50 cm⁻¹ raised to that, which understates the entropy of what is loosely bound.", "°C": [200, 300, 400], "rev-vdW-DF2_zero_point_change_on_adsorbing_eV": 0.02, "free_energy_of_adsorption_at_10_Pa_eV": {"rev-vdW-DF2": [-1.67, -1.41, -1.16], "r²SCAN+rVV10": [-1.56, -1.31, -1.05], "optB88-vdW": [-1.6, -1.35, -1.09], "RPBE": [-0.75, -0.5, -0.25]}, "log10_rate_constant_per_s": {"rev-vdW-DF2": [-13.9, -8.6, -4.9], "r²SCAN+rVV10": [-12.7, -7.6, -4.1], "optB88-vdW": [-13.1, -8.0, -4.4], "RPBE": [-4.1, -0.5, 2.0], "range": [9.8, 8.1, 6.9], "range_without_RPBE": [1.2, 1.0, 0.8]}}, "in_rev-vdW-DF2": {"bonded": "Ni to 4 Ni and 2 Si; F to 1 Ni (×2)", "bonds_to_the_slab_Å": {"Ni1–Si(s)": [2.31, 2.31], "Ni1–Ni(s)": [2.42, 2.76, 2.76, 2.78], "F2–Ni(s)": [1.93], "F3–Ni(s)": [1.93]}, "own_bonds_Å": {"Ni1–F2": 2.01, "Ni1–F3": 2.01}, "bader_charge_e": -0.95, "bader_charges_e": {"Ni1": 0.35, "F2": -0.65, "F3": -0.65}, "work_function_eV": {"clean": 4.95, "with_it": 5.64}, "d_band_centre_of_the_bonded_atoms_when_clean_eV": -1.56, "largest_move_of_a_slab_atom_Å": 0.21, "wavenumbers_cm-1": "75 91 124 171 205 236 294 377 401", "poses_and_their_eV_above_it_on_the_structures_mesh": [["Ni to 4 Ni and 2 Si; F to 1 Ni (×2)", 0.0], ["Ni to 3 Ni and 2 Si; F to 1 Ni (×2)", 0.11], ["Ni to 3 Ni and 1 Si; F to 1 Ni (×2)", 0.12], ["Ni to 4 Ni and 1 Si; F to 1 Ni (×2)", 0.15]], "structure_Å": "Ni1 0.00 0.00 0.61; F2 -0.29 1.68 1.67; F3 1.70 -0.19 1.67; Ni(s) -0.93 -0.99 -1.81; Ni(s) 0.80 0.85 -1.51; Si(s) -1.47 1.13 -0.76; Si(s) 1.21 -1.41 -0.76; Ni(s) 0.11 2.71 0.08; Ni(s) 2.70 0.25 0.08"}, "doubts": ["Some of these results are doubtful; see the notes after them."], "notes_on_the_results": {"doubts": ["It has a pose 0.28 eV lower in rev-vdW-DF2 that counts as broken, though its Ni–F distance is only 2.42 Å, so its energy depends on where a bond is taken to end.", "In DFT 3 of its 7 starts didn't stay whole, and the lowest of those became NiF* + F*, so this minimum may be a high and short-lived one, whose energy is no guide to how strongly the face binds it."]}, "run_times": ["a search for a fragment's poses with the learned potential PET-MAD (75 atoms): 376 s on 16 vCPUs (AMD EPYC).", "relaxations with a learned potential, and not DFT (75 atoms): 17 s on one shared H100.", "rev-vdW-DF2 relaxation of a slab, 8 runs (72 to 75 atoms): 23 to 830 s each on 16 vCPUs (AMD EPYC, Intel Xeon).", "rev-vdW-DF2 single point on a slab, with a search for lower electronic states, 3 runs (72 to 75 atoms): 21 to 201 s each on 16 vCPUs (AMD EPYC).", "r²SCAN+rVV10 single point on a slab, with a search for lower electronic states, 2 runs (72 to 75 atoms): 89 to 126 s each on 16 vCPUs (AMD EPYC).", "optB88-vdW single point on a slab, with a search for lower electronic states, 2 runs (72 to 75 atoms): 32 to 68 s each on 16 vCPUs (AMD EPYC, Intel Xeon).", "RPBE single point on a slab, with a search for lower electronic states, 2 runs (72 to 75 atoms): 26 to 34 s each on 16 vCPUs (AMD EPYC).", "rev-vdW-DF2 force constants of an adsorbate by finite differences in the DFT code (75 atoms): 178 s on 16 vCPUs (AMD EPYC)."]}